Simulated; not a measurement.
{"title": "First ligand exchange, on hydroxylated rutile SnO₂(110), with 4.7 terminal OH and 4.7 bridging OH per nm²: ZnCl₂ binds at O–H and loses Cl as HCl", "sort": "first ligand exchange", "process": "Steps of this sort occur in a precursor's half-cycle of atomic layer deposition. These molecules and this surface are one of many combinations that were calculated for comparison, and need not be a working process.", "equation": "O–H* + ZnCl₂ → O–ZnCl* + HCl", "notation": "A star marks what is bound to the surface.", "surface": "hydroxylated rutile SnO₂(110), with 4.7 terminal OH and 4.7 bridging OH per nm²", "molecules": ["ZnCl₂, zinc dichloride", "HCl, hydrogen chloride"], "series": [{"series": "on several surfaces: ZnCl₂ binds at X–H and loses Cl as HCl", "what_changes": "the surface", "here": "hydroxylated rutile SnO₂(110), with 4.7 terminal OH and 4.7 bridging OH per nm²"}, {"series": "on hydroxylated rutile SnO₂(110), with 4.7 terminal OH and 4.7 bridging OH per nm²: MCl₂ binds at O–H and loses Cl as HCl", "what_changes": "the central atom M", "here": "Zn"}, {"series": "on hydroxylated rutile SnO₂(110), with 4.7 terminal OH and 4.7 bridging OH per nm²: ZnL₂ binds at O–H and loses L as HL", "what_changes": "the ligand L", "here": "Cl"}], "method": {"slab": "The slab was cut from the bulk crystal, with 4 trilayers, of which the lowest 2 are held. Water was split on it, at places that were sought with the learned potential PET-MAD and ranked in r²SCAN+rVV10. Its back has the same ending, which is held too. The cell has r²SCAN+rVV10's own lattice constants. Binding on this face changes with the number of layers. On the bare slab, split water is bound about 0.1 eV (6%) more weakly than with five or six. For this record DFT relaxed all but the 90 held atoms of the slab's 180 (Sn₄₈H₂₄O₁₀₈), in a periodic cell of 11.71 by 11.71 Å at 70° (1.29 nm²) that is 30 Å high.", "dft": "Plane-wave PAW DFT in our DFT code, with a cutoff of 540 eV (around which the plane waves fade out), the Γ point alone, Gaussian smearing of 0.01 eV and a dipole correction. Each gas is one molecule in a box, at the same cutoff. Structures were converged on r²SCAN+rVV10's own forces, to 0.03 eV/Å unless a doubt says otherwise, by our optimiser, in which a learned potential only chooses the next point. Each energy is then a single point with a search for lower electronic states, magnetic ones included. The values in HSE06-D3(BJ), rev-vdW-DF2 and RPBE are such single points on r²SCAN+rVV10's structures, and not those methods' own minima or saddles. RPBE has no dispersion term, so can put a state that dispersion binds, as it does a large adsorbed molecule, far too high.", "search": "Paths were searched with the potential PET-MAD (PET-MAD-S 1.6, learned from r²SCAN without spin), with D3(BJ) added. From 28 choices of reacting atoms it relaxed 198 poses with the bonds half made, tried to climb from 32 of them to saddles, and drove the bonds from 20 other starts, and found 18 paths, repeats included. The choices were of these sorts: at an OH bonded to one Sn, with that group's own hydrogen; at an OH bonded to two Sn, with that group's own hydrogen; at an OH bonded to two Sn, with the proton of a neighbour, an OH bonded to one Sn; at an OH bonded to one Sn, with the proton of a neighbour, an OH bonded to one Sn; at an OH bonded to one Sn, with the proton of a neighbour, an OH bonded to two Sn; at an OH bonded to two Sn, with the proton of a neighbour, an OH bonded to two Sn; at an OH bonded to two Sn, with that group's own hydrogen, from a start that also touches an OH bonded to one Sn; at an OH bonded to one Sn, with that group's own hydrogen, from a start that also touches an OH bonded to two Sn; and 3 more. A second learned potential made 170 further searches for saddles and relaxed 200 poses of the adsorbed gas. 5 of the lowest paths were then tried in DFT. The record gives one that runs downhill from the gas if there is one, and otherwise the lowest, preferring those without side reactions. Each saddle has a negative curvature in DFT, and was followed down on both sides. A lower path, or another reaction altogether, may exist. Any barrier between the gas and the path's start wasn't searched for in DFT.", "zero_point_terms": "They are harmonic, from the vibrations of 10 atoms at and around the reacting bonds, with all the others held. Each is for r²SCAN+rVV10's own states, and needn't suit a method whose value is between others.", "warnings": "The optimiser's points go through the program's interface for dynamics, which can warn of a trajectory's energy whenever the search jumps to an unrelated structure. A real change of electronic state at a given structure shows against its single point, and is then listed as a doubt."}, "known_errors": ["This sort of step missed our check against measurements. Against 4 measured apparent activation energies, of silanes with silica's OH and of water with Al–CH₃, with zero-point terms added, r²SCAN+rVV10 was off by 0.27 eV on average (31% of their mean size), and too low in 2. On the same structures the error was 0.26 eV (30%) in HSE06-D3(BJ), 0.28 eV (33%) in rev-vdW-DF2, 0.48 eV (56%) in RPBE. Of 5 differences over 0.3 eV between those cases, r²SCAN+rVV10 had the right sign in 3, and was off by 0.45 eV (55%) on average. One reference was measured in supercritical CO₂, and one is our slope through two measured rates. No barrier of a metal precursor, or on a nitride, was checked. As a rough test of energies, one molecule's ligand exchanges in r²SCAN+rVV10 released this share of a whole cycle's measured heat, which includes the film's condensation: 72% for Al₂O₃.", "In 97 random steps of this kind, searched with one potential, a second search with twice the tries found a path more than 0.1 eV lower, or one with no barrier, in 16, where barriers averaged 0.9 eV. Three slower ones hadn't ended, and neither search can find a mechanism that wasn't among its routes.", "On our structures, mostly of non-metals, VASP's single points repeated 133 of r²SCAN+rVV10's barriers to 0.008 eV on average (1% of their mean size), and 159 reaction energies to 0.012 eV (1%). A finer k-mesh moved such values by under 0.01 eV on average (under 1%), and by 0.17 eV at most.", "Energies are electronic ones, extrapolated to no smearing, with no zero-point, thermal or entropy terms and no spin–orbit coupling. They hold for this slab and coverage, and the slab's size wasn't varied for this case."], "doubts": ["Some of these results are doubtful; see the notes after them."], "reacting_bonds": {"site_and_mechanism": "at an OH bonded to two Sn, with that group's own hydrogen, from a start that also touches an OH bonded to one Sn", "bonds_to_form": ["H168–Cl183", "Zn181–O160"], "bonds_to_break": ["O160–H168"], "pairs_that_the_search_drew_together": ["Zn181–O171"], "bonds_free_to_break_or_stay": ["Zn181–Cl183"]}, "outcome": "One saddle was found on the path. The path's largest rise is from the adsorbed complex to the products apart.", "values": [{"quantity": "barrier", "definition": "The energy of the saddle less that of the adsorbed complex. The path itself starts 0.49 eV above the latter, and no barrier between those two was calculated.", "eV": {"r²SCAN+rVV10": 1.18, "HSE06-D3(BJ)": 1.24, "rev-vdW-DF2": 1.05, "RPBE": 1.21}, "agreement": "The slab's 3 methods with dispersion span 0.19 eV, or 16% of r²SCAN+rVV10's value.", "zero_point_term_to_add_eV": {"r²SCAN+rVV10": -0.1}}, {"quantity": "saddle's energy from the gas", "definition": "The energy of the saddle less that of the reactants apart. It's negative where the saddle lies below the gas's level.", "eV": {"r²SCAN+rVV10": -0.45, "HSE06-D3(BJ)": -0.46, "rev-vdW-DF2": -0.1, "RPBE": 0.82}, "agreement": "The slab's 3 methods with dispersion agree on the sign, and span 0.36 eV, or 80% of r²SCAN+rVV10's value. RPBE, without dispersion, has the opposite sign to r²SCAN+rVV10.", "zero_point_term_to_add_eV": {"r²SCAN+rVV10": -0.09}}, {"quantity": "reverse barrier", "definition": "The energy of the saddle less that of the path's end.", "eV": {"r²SCAN+rVV10": 0.24, "HSE06-D3(BJ)": 0.22, "rev-vdW-DF2": 0.24, "RPBE": 0.24}, "agreement": "The slab's 3 methods with dispersion span 0.02 eV, or 8% of r²SCAN+rVV10's value.", "zero_point_term_to_add_eV": {"r²SCAN+rVV10": -0.03}}, {"quantity": "largest rise", "definition": "Each method's own largest rise from one state to a later one, between the reactants and the products, among the states that it calculated. In r²SCAN+rVV10 it's from the adsorbed complex to the products apart.", "eV": {"r²SCAN+rVV10": 1.49, "HSE06-D3(BJ)": 1.53, "rev-vdW-DF2": 1.23, "RPBE": 1.21}, "agreement": "The slab's 3 methods with dispersion span 0.30 eV, or 20% of r²SCAN+rVV10's value.", "zero_point_term_to_add_eV": {"r²SCAN+rVV10": -0.13}}, {"quantity": "adsorption energy", "definition": "The energy of the adsorbed complex less that of the reactants apart. It's negative where the gas binds, before it reacts. Only places near the reacting sites were searched.", "eV": {"r²SCAN+rVV10": -1.63, "HSE06-D3(BJ)": -1.7, "rev-vdW-DF2": -1.15, "RPBE": -0.39}, "agreement": "The slab's 3 methods with dispersion agree on the sign, and span 0.55 eV, or 34% of r²SCAN+rVV10's value. RPBE, without dispersion, has the same sign as r²SCAN+rVV10.", "zero_point_term_to_add_eV": {"r²SCAN+rVV10": 0.02}}, {"quantity": "reaction energy", "definition": "The energy of the products apart less that of the reactants apart. It's negative where the step releases energy. The surface after was relaxed from this path's end, and may not be in its lowest form.", "eV": {"r²SCAN+rVV10": -0.15, "HSE06-D3(BJ)": -0.17, "rev-vdW-DF2": 0.08, "RPBE": 0.45}, "agreement": "The slab's 3 methods with dispersion disagree on the sign, and span 0.25 eV, or 167% of r²SCAN+rVV10's value. RPBE, without dispersion, has the opposite sign to r²SCAN+rVV10.", "zero_point_term_to_add_eV": {"r²SCAN+rVV10": -0.12}}, {"quantity": "reaction energy before anything leaves", "definition": "The energy of the path's end less that of the reactants apart.", "eV": {"r²SCAN+rVV10": -0.69, "HSE06-D3(BJ)": -0.68, "rev-vdW-DF2": -0.34, "RPBE": 0.58}, "agreement": "The slab's 3 methods with dispersion agree on the sign, and span 0.35 eV, or 51% of r²SCAN+rVV10's value. RPBE, without dispersion, has the opposite sign to r²SCAN+rVV10.", "zero_point_term_to_add_eV": {"r²SCAN+rVV10": -0.06}}, {"quantity": "desorption energy of what leaves", "definition": "The energy of the products apart less that of the path's end. It includes the surface's relaxation afterwards, and no barrier to it was searched for.", "eV": {"r²SCAN+rVV10": 0.55, "HSE06-D3(BJ)": 0.51, "rev-vdW-DF2": 0.42, "RPBE": -0.12}, "agreement": "The slab's 3 methods with dispersion agree on the sign, and span 0.13 eV, or 24% of r²SCAN+rVV10's value. RPBE, without dispersion, has the opposite sign to r²SCAN+rVV10.", "zero_point_term_to_add_eV": {"r²SCAN+rVV10": -0.06}}], "rate_constants": {"about": "log₁₀ of rates in s⁻¹ over one saddle at one site, by harmonic transition-state theory. Each takes its method's energies, and r²SCAN+rVV10's quantum vibrations of the atoms that the zero-point terms cover, with those under 50 cm⁻¹ raised to that. The spread is that of the methods with dispersion. It isn't the whole error, since tunnelling, other paths, anharmonic motion and the other atoms' entropy are left out. None is given where a barrier is too low for the theory, or from a molecule that the method binds by under 3kT. They haven't been checked against measurements, and aren't rates of growth or etching.", "tables": [{"of": "From the gas over the saddle. It's for a free site and an ideal gas at 1 Torr, and holds while adsorbed molecules mostly desorb again. None is given where they would mostly fill the site. The products lie above this saddle, so the whole step can be far slower.", "rates": [{"celsius": 300, "log10_per_second": {"r²SCAN+rVV10": null, "HSE06-D3(BJ)": null, "rev-vdW-DF2": 2.6, "RPBE": -5.4}}, {"celsius": 400, "log10_per_second": {"r²SCAN+rVV10": null, "HSE06-D3(BJ)": null, "rev-vdW-DF2": 2.5, "RPBE": -4.4}}]}, {"of": "From the adsorbed complex over the saddle. The molecule can desorb instead, so this doesn't rank gases by how readily they react. The products lie above this saddle, so the whole step can be far slower.", "rates": [{"celsius": 100, "log10_per_second": {"r²SCAN+rVV10": -2.1, "HSE06-D3(BJ)": -2.9, "rev-vdW-DF2": -0.4, "RPBE": -2.6}, "spread_in_decades": 2.5}, {"celsius": 200, "log10_per_second": {"r²SCAN+rVV10": 1.0, "HSE06-D3(BJ)": 0.3, "rev-vdW-DF2": 2.3, "RPBE": 0.6}, "spread_in_decades": 2.0}, {"celsius": 300, "log10_per_second": {"r²SCAN+rVV10": 3.0, "HSE06-D3(BJ)": 2.4, "rev-vdW-DF2": 4.1, "RPBE": 2.7}, "spread_in_decades": 1.7}, {"celsius": 400, "log10_per_second": {"r²SCAN+rVV10": 4.4, "HSE06-D3(BJ)": 3.9, "rev-vdW-DF2": 5.3, "RPBE": 4.1}, "spread_in_decades": 1.4}]}, {"of": "Backwards from the path's end over the saddle. The molecule can desorb instead, so this doesn't rank gases by how readily they react.", "rates": [{"celsius": 100, "log10_per_second": {"r²SCAN+rVV10": 9.7, "HSE06-D3(BJ)": 9.9, "rev-vdW-DF2": 9.6, "RPBE": null}, "spread_in_decades": 0.3}, {"celsius": 200, "log10_per_second": {"r²SCAN+rVV10": 10.3, "HSE06-D3(BJ)": 10.5, "rev-vdW-DF2": 10.2, "RPBE": null}, "spread_in_decades": 0.3}, {"celsius": 300, "log10_per_second": {"r²SCAN+rVV10": 10.7, "HSE06-D3(BJ)": 10.9, "rev-vdW-DF2": 10.6, "RPBE": null}, "spread_in_decades": 0.3}, {"celsius": 400, "log10_per_second": {"r²SCAN+rVV10": 11.0, "HSE06-D3(BJ)": 11.1, "rev-vdW-DF2": 10.9, "RPBE": null}, "spread_in_decades": 0.2}]}]}, "notes": ["A separate search over sites and conformers found no product of this equation alone that lies more than 0.05 eV below this path's."], "states": {"about": "All of these are r²SCAN+rVV10's, unless a key names another method. An atom's number is its place in the cell, and a bonded neighbour is any atom within about 1.3 times the sum of the covalent radii, which at a saddle can be a mere contact. Energies count from the surface before the step, with any arriving gas far away. An imaginary wavenumber is from DFT's curvature along a direction that the optimiser's model gave, so its size is a lower limit. Stiff vibrations are the harmonic ones above 1300 cm⁻¹, of the atoms around the reacting bonds alone. A slab's gap and edges are those of the whole thin slab at its k-points, surface states and underside included, so they aren't the material's own. Where a molecule has no bound empty level, its LUMO is a state of its box. The dipole is the whole cell's, and is positive where its positive end is on top.", "in_order": [{"state": "the surface before the step", "is": "a minimum", "lengths_Å": {"O160–H168": 1.0}, "stiff_vibrations_per_cm": [3004, 3736], "bonded_neighbours_Å": {"O160": "H168 1.00, Sn145 2.10, Sn150 2.11", "H168": "O160 1.00", "O171": "H180 0.97, Sn140 2.02"}, "bader_charges_e": {"O160": -1.27, "H168": 0.64, "O171": -1.24}, "gap_eV": {"r²SCAN+rVV10": 2.29, "HSE06-D3(BJ)": 3.39}, "band_edges_from_the_vacuum_eV": {"r²SCAN+rVV10": {"highest_filled": -7.49, "lowest_empty": -5.2}, "HSE06-D3(BJ)": {"highest_filled": -8.39, "lowest_empty": -4.99}}, "dipole_e_Å": 0.0}, {"state": "the arriving gas", "is": "a molecule of ZnCl₂", "lengths_Å": {"Zn181–Cl183": 2.05}, "bonded_neighbours_Å": {"Zn181": "Cl183 2.05, Cl182 2.05", "Cl183": "Zn181 2.05"}, "bader_charges_e": {"Zn181": 1.09, "Cl183": -0.55}, "homo_lumo_gap_eV": {"r²SCAN+rVV10": 5.91, "HSE06-D3(BJ)": 6.79}}, {"state": "the adsorbed complex", "is": "a minimum off the path, the lowest that was found with the gas whole, which may lie at another site", "energy_eV": -1.63, "lengths_Å": {"Zn181–Cl183": 2.16, "Zn181–O172": 2.01, "Zn181–O174": 2.06}, "stiff_vibrations_per_cm": [3059, 3772], "bonded_neighbours_Å": {"O172": "H179 0.97, Zn181 2.01, Sn142 2.02", "O174": "H175 0.97, Sn144 2.04, Zn181 2.06", "Zn181": "O172 2.01, O174 2.06, Cl183 2.16, Cl182 2.23", "Cl183": "Zn181 2.16"}, "bader_charges_e": {"O172": -1.26, "O174": -1.24, "Zn181": 1.25, "Cl183": -0.66, "sum over the atoms from the gas": -0.07}, "gap_eV": {"r²SCAN+rVV10": 1.12, "HSE06-D3(BJ)": 1.92}, "dipole_e_Å": -0.72, "other_bonds_since_the_reactants": "O172–Zn181 and O174–Zn181 formed"}, {"state": "the path's start", "is": "a minimum", "energy_eV": -1.15, "lengths_Å": {"H168–Cl183": 3.06, "Zn181–O160": 2.27, "O160–H168": 0.97, "Zn181–O171": 1.95, "Zn181–Cl183": 2.18}}, {"state": "the saddle", "is": "a saddle", "energy_eV": -0.45, "lengths_Å": {"H168–Cl183": 1.38, "Zn181–O160": 2.03, "O160–H168": 1.53, "Zn181–O171": 1.91, "Zn181–Cl183": 2.49}, "angles_deg": {"O160–H168–Cl183": 145, "Zn181–Cl183–H168": 62, "H168–O160–Zn181": 75, "Cl183–Zn181–O160": 75}, "imaginary_wavenumber_per_cm": 186, "stiff_vibrations_per_cm": [1768, 3451], "bonded_neighbours_Å": {"O160": "Zn181 2.03, Sn145 2.08, Sn150 2.09", "H168": "Cl183 1.38", "O171": "H180 0.98, Zn181 1.91, Sn140 2.09", "Zn181": "O171 1.91, O160 2.03, Cl182 2.17, Cl183 2.49", "Cl183": "H168 1.38, Zn181 2.49"}, "bader_charges_e": {"O160": -1.28, "H168": 0.45, "O171": -1.25, "Zn181": 1.26, "Cl183": -0.44}, "gap_eV": {"r²SCAN+rVV10": 2.0, "HSE06-D3(BJ)": 3.09}, "dipole_e_Å": -0.22}, {"state": "the path's end", "is": "a minimum", "energy_eV": -0.69, "lengths_Å": {"H168–Cl183": 1.36, "Zn181–O160": 1.93, "O160–H168": 2.93, "Zn181–O171": 1.97, "Zn181–Cl183": 2.43}, "stiff_vibrations_per_cm": [1917, 3635], "bonded_neighbours_Å": {"O160": "Zn181 1.93, Sn150 2.04, Sn145 2.04", "H168": "Cl183 1.36", "O171": "H180 0.97, Zn181 1.97, Sn140 2.08", "Zn181": "O160 1.93, O171 1.97, Cl182 2.18, Cl183 2.43", "Cl183": "H168 1.36, Zn181 2.43"}, "bader_charges_e": {"O160": -1.29, "H168": 0.44, "O171": -1.24, "Zn181": 1.26, "Cl183": -0.41}, "gap_eV": {"r²SCAN+rVV10": 1.99, "HSE06-D3(BJ)": 3.05}, "dipole_e_Å": -0.21}, {"state": "the surface after the step", "is": "a minimum", "lengths_Å": {"Zn181–O160": 1.91, "Zn181–O171": 1.94}, "stiff_vibrations_per_cm": [3541], "bonded_neighbours_Å": {"O160": "Zn181 1.91, Sn145 2.05, Sn150 2.05", "O171": "H180 0.98, Zn181 1.94, Sn140 2.07", "Zn181": "O160 1.91, O171 1.94, Cl182 2.10"}, "bader_charges_e": {"O160": -1.28, "O171": -1.25, "Zn181": 1.24}, "gap_eV": {"r²SCAN+rVV10": 1.9, "HSE06-D3(BJ)": 2.78}, "band_edges_from_the_vacuum_eV": {"r²SCAN+rVV10": {"highest_filled": -7.57, "lowest_empty": -5.68}, "HSE06-D3(BJ)": {"highest_filled": -8.27, "lowest_empty": -5.48}}, "dipole_e_Å": -0.34}, {"state": "the leaving gas", "is": "a molecule of HCl", "lengths_Å": {"H168–Cl183": 1.28}, "stiff_vibrations_per_cm": [2969], "bonded_neighbours_Å": {"H168": "Cl183 1.28", "Cl183": "H168 1.28"}, "bader_charges_e": {"H168": 0.29, "Cl183": -0.29}, "homo_lumo_gap_eV": {"r²SCAN+rVV10": 7.77, "HSE06-D3(BJ)": 8.29}}]}, "structures": {"about": "Positions in Å of the reacting groups and the atoms that hold them, with the vacuum along +z. The slab is periodic in its plane, so two bonded atoms may be printed a cell apart. The minima and saddles are r²SCAN+rVV10's.", "the path's start": "Sn140 4.52 -0.90 18.54; Sn145 3.92 2.80 18.42; Sn150 1.27 0.94 18.40; O160 2.61 1.84 19.85; H168 2.12 2.48 20.40; O171 4.22 -0.88 20.58; H180 3.58 -1.62 20.74; Zn181 3.44 0.60 21.56; Cl182 4.87 2.09 22.31; Cl183 1.46 0.29 22.43", "the saddle": "Sn140 4.52 -0.90 18.52; Sn145 3.87 2.80 18.47; Sn150 1.30 0.96 18.43; O160 2.62 1.82 19.81; H168 1.77 1.96 21.07; O171 4.17 -0.84 20.58; H180 3.46 -1.49 20.76; Zn181 3.69 0.88 21.26; Cl182 5.07 2.12 22.39; Cl183 1.52 1.43 22.33", "the path's end": "Sn140 4.51 -0.88 18.53; Sn145 3.87 2.79 18.46; Sn150 1.31 0.98 18.42; O160 2.62 1.82 19.74; H168 0.56 0.40 21.29; O171 4.16 -0.75 20.57; H180 3.58 -1.49 20.81; Zn181 3.40 0.93 21.27; Cl182 4.82 2.10 22.43; Cl183 1.28 0.64 22.42"}, "notes_on_the_results": {"doubts": ["The path's start lies 0.49 eV above the adsorbed complex. No path up to it was converged, so a higher saddle may lie there. Or a much easier way may start from that complex."]}, "run_times": ["search for the step's paths with the learned potential PET-MAD and D3(BJ) (183 atoms): 6,693 s on 16 vCPUs (AMD EPYC).", "first guesses at the step's saddles with the learned potential PET-MAD and D3(BJ) (183 atoms): 740 s on 16 vCPUs (AMD EPYC).", "searches for saddles and their ends with a learned potential, and not DFT, 3 runs (183 atoms): 55 to 264 s each on one shared H100.", "turning groups about their bonds, with no energies: 4 s on 4 vCPUs (AMD EPYC).", "relaxations with a learned potential, and not DFT, 2 runs (181 to 183 atoms): 40 to 46 s each on one shared H100.", "checks of the proposed structures with the learned potential PET-MAD and D3(BJ), 2 runs (183 atoms): 48 to 533 s each on 8 vCPUs (AMD EPYC).", "r²SCAN+rVV10 relaxation in our DFT code, with the learned potential PET-MAD choosing the steps, 10 runs (180 to 183 atoms): 52 to 499 s each on 16 vCPUs (AMD EPYC, Intel Xeon).", "r²SCAN+rVV10 single point in our DFT code, with a search for lower electronic states, 13 runs (180 to 183 atoms): 76 to 298 s each on 16 vCPUs (AMD EPYC, Intel Xeon, Intel Xeon 6975P-C).", "r²SCAN+rVV10 relaxation of a molecule in our DFT code, with the learned potential PET-MAD choosing the steps, 2 runs (2 to 3 atoms): 29 to 33 s each on 8 vCPUs (AMD EPYC, Intel Xeon).", "r²SCAN+rVV10 single point of a molecule in our DFT code, with a search for lower electronic states, 2 runs (2 to 3 atoms): 30 to 50 s each on 8 vCPUs (AMD EPYC, Intel Xeon).", "r²SCAN+rVV10 search for saddles and their ends in our DFT code, with the learned potential PET-MAD choosing the steps (183 atoms): 1,309 s on 16 vCPUs (AMD EPYC).", "search for the lowest product with the learned potential PET-MAD and D3(BJ) (183 atoms): 1,003 s on 16 vCPUs (AMD EPYC).", "rev-vdW-DF2 single point of a molecule in our DFT code, with a search for lower electronic states, 2 runs (2 to 3 atoms): 14 to 25 s each on 8 vCPUs (AMD EPYC, Intel Xeon).", "RPBE single point of a molecule in our DFT code, with a search for lower electronic states, 2 runs (2 to 3 atoms): 8 to 10 s each on 8 vCPUs (AMD EPYC, Intel Xeon).", "HSE06-D3(BJ) single point of a molecule in our DFT code, with a search for lower electronic states, 2 runs (2 to 3 atoms): 16 to 27 s each on 8 vCPUs (Intel Xeon).", "rev-vdW-DF2 single point in our DFT code, with a search for lower electronic states (180 atoms): 75 s on 16 vCPUs (AMD EPYC).", "RPBE single point in our DFT code, with a search for lower electronic states (180 atoms): 93 s on 16 vCPUs (Intel Xeon Platinum 8488C).", "HSE06-D3(BJ) single point in our DFT code, with a search for lower electronic states (180 atoms): 826 s on 16 vCPUs (Intel Xeon).", "rev-vdW-DF2 single points on 4 structures in our DFT code, with a search for lower electronic states (183 atoms): 339 s on 16 vCPUs (AMD EPYC).", "RPBE single points on 4 structures in our DFT code, with a search for lower electronic states (183 atoms): 362 s on 16 vCPUs (Intel Xeon).", "HSE06-D3(BJ) single points on 4 structures in our DFT code, with a search for lower electronic states (183 atoms): 2,746 s on 16 vCPUs (Intel Xeon).", "r²SCAN+rVV10 force constants by finite differences in our DFT code, 5 runs (180 to 183 atoms): 449 to 2,119 s each on 16 vCPUs (AMD EPYC, Intel Xeon).", "r²SCAN+rVV10 force constants by finite differences in our DFT code, 2 runs (2 to 3 atoms): 39 to 77 s each on 8 vCPUs (Intel Xeon)."]}